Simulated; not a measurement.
{"formula": "Fe3Si", "space_group": "Fm-3m", "property": "relaxed structure and ground state", "method": {"name": "BEEF-vdW", "program": "VASP 6.6.1", "in_general": "The crystal is relaxed with density functional theory in VASP, a plane-wave PAW code, using BEEF-vdW, a nonlocal van der Waals functional that was trained on molecules, solids and surfaces, with spin. DFT starts from a learned potential's guess (PET-MAD or PET-OMat) where that lies near the starting structure, and from the starting structure too where the guess goes far. A few collinear magnetic orders are tried wherever a moment survives, and the relaxation keeps the starting symmetry unless such an order lowers it. All this is at 0 K, for perfectly ordered crystals, without zero-point energy, spin–orbit coupling or a Hubbard U. VASP gives the energies, forces and stresses, and our own optimiser moves the atoms and the cell, with the stress corrected for the finite cutoff."}, "structure": {"cell": {"a": 5.623}, "sites": [["Fe", "4a", 0, 0, 0], ["Fe", "8c", 0.25, 0.25, 0.25], ["Si", "4b", 0.5, 0.5, 0.5]], "relaxed_in": "BEEF-vdW", "starting_structure": "a measured one from the Crystallography Open Database", "before_relaxation": {"space_group": "Fm-3m", "cell": {"a": 5.662}, "sites": [["Fe", "4a", 0, 0, 0], ["Fe", "8c", 0.25, 0.25, 0.25], ["Si", "4b", 0.5, 0.5, 0.5]]}}, "values": {"volume_Å3_per_atom": 11.11, "density_g_per_cm3": 7.31, "formation_energy_eV_per_atom": -0.282, "band_gap_eV": 0.0, "magnetic_order": "ferromagnetic", "net_spin_moment_μB_per_formula_unit": 5.26, "largest_atomic_spin_moment_μB": 2.6}, "measured": ["Measured at an unlisted temperature: a = 5.662 Å (Buschow et al., Journal of Magnetism and Magnetic Materials, 1983; COD 9015475). The relaxed volume is 2.0% smaller."], "notes_on_the_results": {"notes": ["Relaxed Fe₃Si: space group Fm-3m, 4 atoms in the primitive cell, 11.11 Å³ per atom, 7.31 g/cm³", "Neighbours: Fe1 has 8 Fe at 2.43 Å and 6 Si at 2.81 Å. Fe2 has 10 Fe (4 at 2.43 and 6 at 2.81 Å) and 4 Si at 2.43 Å. Si has 14 Fe (8 at 2.43 and 6 at 2.81 Å). The shortest Si–Si distance is 3.98 Å.", "Formation energy: −0.282 eV per atom, from ferromagnetic bcc Fe (space group Im-3m) and Si (space group Fd-3m).", "Magnetism: ferromagnetic, with a net moment of 5.26 μB per formula unit (μ₀M = 1.378 T). The moments within atomic spheres, whose radii are about 0.4 of each atom's shortest bond and so grow with it, are Fe1 2.60, Fe2 1.45, Si −0.08 μB.", "This is the lowest state found from 14 collinear starts. On the structure relaxed from parallel spins, rougher runs with fewer k-points give the states these energies in meV per Fe, by the share of pairs that are opposed: parallel, 0; 1/4 of Fe1–Fe2 at 2.43 Å, half of Fe2–Fe2 at 2.81 Å and half of Fe1–Fe1 at 3.98 Å, +58; 1/4 of Fe1–Fe2 at 2.43 Å, 1/3 of Fe2–Fe2 at 2.81 Å and half of Fe1–Fe1 at 3.98 Å, +67. With each relaxed and with the full k-points, the best other state lies 59 meV per Fe higher. The list leaves out further states, from +122 up.", "Band gap (BEEF-vdW): none, so it is a metal. The density of states at the Fermi level, averaged over about 0.1 eV, is 0.65 per eV per atom. Its spin polarisation is 32%, in favour of the minority spin."]}, "run_times": {"this_calculation": ["VASP, BEEF-vdW single point, 15 runs: from 17 s (4 atoms, 8×8×8 k-mesh, light settings) to 8.2 min (4 atoms, 8×8×8 k-mesh, spin-polarised, light settings) on 16 vCPUs, summing to 36 min.", "VASP, BEEF-vdW single point, 2 runs (16 atoms, spin-polarised): 3.9 min (128 k-points, light settings) and 5.3 min (240 k-points) on 32 vCPUs (AMD EPYC).", "The learned potential PET-OMat, finite-difference Hessian to precondition DFT's relaxation, 4 runs: from 8 s (4 atoms) to 10 s (16 atoms) on 4 vCPUs (AMD EPYC), summing to 36 s.", "VASP, BEEF-vdW relaxation, 3 runs (spin-polarised): from 86 s (4 atoms, 432 k-points, 3 steps) to 5.3 min (8 atoms, 256 k-points, 4 steps) on 16 vCPUs, summing to 11 min.", "VASP, BEEF-vdW relaxation (16 atoms, 108 k-points, spin-polarised, 5 steps): 7.6 min on 32 vCPUs (AMD EPYC).", "VASP, BEEF-vdW single point with band energies (4 atoms, 14×14×14 k-mesh, bands at 96 k-points, spin-polarised): 82 s on 16 vCPUs (AMD EPYC).", "Together these used 22 vCPU-hours."]}}